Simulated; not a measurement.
{"formula": "NaAlP2O7", "space_group": "P2_1/c", "property": "orbital make-up of the electronic states", "method": {"name": "r²SCAN, with Löwdin's projections of the states", "program": "our DFT code", "known_error": "In our tests on 61 crystals, our DFT code and VASP agreed within 0.05 eV on a centre and 1 point on a share nine times in ten, but another choice of orbitals often changes a share by 10 to 60% of itself, and typically moves a centre by 0.1 eV, or by 0.3 for an early metal's d and 0.7 for a metal's p."}, "notes": ["Our DFT code projects the states on free atoms' orbitals, made orthogonal by Löwdin's method, and our own script averages over energy, so counts and shares are approximate.", "A shell's centre is the mean energy of the middle 80% of its filled states, over all its element's atoms, and its marks are the means around their 10% and 90% points. Its count includes its share of the bonds, so a formally empty shell has one too.", "What a shell has below the lowest energy that is counted, as in the 2s bands of N, O and F, is left out, so its count can be short.", "Energies are from the valence-band top, and states are counted down to −12 eV. A shell may have gaps between its marks, so its centre is a mean and needn't be a level. Weight in a distant band can pull a mark far out, and the centre too.", "The shares of the highest filled and the lowest empty state are means over any states that are degenerate with them. Those within 0.3 eV can differ, since a flatter band nearby can outweigh that state.", "The remaining notes are on the crystal's structure and ground state.", "The gap in r²SCAN is typically 20 to 30% too narrow, by our tests."], "caution": "Some of these results are doubtful; see the notes after them.", "values": {"filled_shells": {"Al 3p": {"electrons_per_atom": 0.8, "centre_eV": -5.52, "lower_mark_eV": -7.8, "upper_mark_eV": -2.7}, "P 3p": {"electrons_per_atom": 1.1, "centre_eV": -5.5, "lower_mark_eV": -8.7, "upper_mark_eV": -2.4}, "O 2p": {"electrons_per_atom": 5.1, "centre_eV": -3.04, "lower_mark_eV": -7.0, "upper_mark_eV": -0.7}}, "shares_within_0.3_eV_of_the_valence_band_top_percent": {"O 2p": 98, "the rest": 1}, "shares_within_0.3_eV_of_the_conduction_band_bottom_percent": {"O 2p": 3, "Al 3p": 1, "P 3p": 1, "the rest": 94}, "shares_of_the_highest_filled_state_percent": {"O 2p": 99, "the rest": 1}, "shares_of_the_lowest_empty_state_percent": {"O 2p": 2, "P 3p": 1, "the rest": 97}}, "structure": {"cell": {"a": 7.209, "b": 7.679, "c": 9.326, "beta": 111.75}, "sites": [["Na", "4e", 0.2091, 0.0248, 0.2033], ["Al", "4e", 0.2395, 0.0098, 0.7529], ["P", "4e", 0.1708, 0.7925, 0.4546], ["P", "4e", 0.4267, 0.2454, 0.0479], ["O", "4e", 0.0242, 0.5837, 0.8444], ["O", "4e", 0.1426, 0.6037, 0.3993], ["O", "4e", 0.1876, 0.6947, 0.1209], ["O", "4e", 0.3067, 0.2095, 0.8794], ["O", "4e", 0.3134, 0.136, 0.6136], ["O", "4e", 0.3779, 0.6453, 0.9411], ["O", "4e", 0.5002, 0.5814, 0.3559]], "relaxed_in": "r²SCAN", "starting_structure": "a measured one from the Crystallography Open Database"}, "ground_state": {"method": "r²SCAN", "program": "our DFT code", "energy_above_hull_meV_per_atom": 0, "magnetic_order": "none"}, "notes_on_the_results": {"notes": ["The rest of the states lies in shells that aren't named, such as most elements' outer s, or in no orbital, as between the atoms. At the conduction-band bottom it is so large that the named shells are a poor description. Most metals' empty p shells aren't projected on, so their neighbours' counts and shares take in part of that weight."]}, "run_times": {"this_property": ["Our DFT code, r²SCAN single point with density of states (44 atoms, 48 k-points, 504-point k-mesh for the density of states): 1.8 min on 16 vCPUs (AMD EPYC)."]}}